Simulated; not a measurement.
{"material": "amorphous SiO₂/largely crystalline HfO₂ with an oxide layer of 50% Nd and 50% W", "family": "dipole layers between amorphous silica and largely crystalline hafnia", "design": {"dopant": "W", "codopant": "Nd", "share": 50}, "added_cations_1e14_per_cm2": {"Nd": 3.63, "W": 3.63}, "method": "Learned potentials made this structure. NEP89 quenched the two films, and PET-MAD relaxed them, and then, with every mass set to 25 u, melted the middle of the stack at 5000 K, held it at 3200 K for 4.5 ps, cooled it to 1400 K in 9 ps and then to 100 K, and relaxed it. r²SCAN in our DFT code at 500 eV (PAW, Γ point, dipole correction) then relaxed it for up to 12 steps, towards 0.12 eV/Å. Atoms tagged 0 stayed where the potentials put them, and those tagged 2 moved as one body. The undoped stacks' and crystalline oxides' values were calculated beforehand in our DFT code, with the same PAW files. A threshold shift is the vacuum step of a blank, which is the same stack with a layer of HfO₂, less this stack's. The learned potential is poor for open 4f shells, so it melted La in place of Nd, and only the DFT relaxation tells the two apart. There Nd is trivalent, with its 4f electrons held in the core, so their levels are left out of the gap.", "check_against_measurements": "This method missed its check: for six elements, differences between mean shifts were 0.32 V off, where 0.25 was allowed and predicting no change gives 0.44. That supports a large change's direction, and not its size. The other quantities are unchecked. No measured shift was compared for Nd. No measured shift was compared for W.", "limits": "There is no silicon channel, gate metal or fixed charge, and the layer was put at the interface by hand. The potentials have no explicit long-range electrostatics. PET-MAD's energies favour large dipoles more than r²SCAN's do, so it probably exaggerates differences between layers. The slab's free faces can set its gap. The melt's height is fixed by an assumed volume for each oxide, which the added thickness mostly repeats.", "note": "This is one small glass. Its step scatters from glass to glass by 0.6 to 1.2 V, depending on the layer, so only the mean of many is a prediction. A state's shares are as our DFT code divides it among the atoms, and another division would give other shares.", "caution": "Some of these results are doubtful; see the notes after them.", "zero_of_the_shifts": "The blank only adds HfO₂ to HfO₂, which should shift nothing, yet its vacuum step lies 0.26 ± 0.05 V from that of the stack with no layer, for an unknown cause. So the zero of these shifts is unsure by about that much, and those from the blank were mostly more negative than the measured ones.", "threshold_shift_of_all_cells_V": {"mean": -0.322, "standard_error": 0.081, "cells": 128, "mean_from_the_stack_with_no_layer": -0.058}, "r2SCAN": {"vacuum_step_hafnia_less_silica_eV": -1.328, "slab_gap_eV": 2.935, "highest_filled_state_shares": {"O": 0.95, "Si": 0.04, "Hf": 0.0, "W": 0.0, "Nd": 0.01}, "lowest_empty_state_shares": {"O": 0.42, "Si": 0.02, "Hf": 0.01, "W": 0.55, "Nd": 0.01}, "threshold_shift_V": 0.33, "largest_force_left_eV_per_angstrom": 0.116, "dopants": {"Nd": {"effective_coordination_number": 4.64, "oxygen_bond_angstrom": 2.33, "share_of_its_oxygens_on_Si": 0.38, "share_of_its_oxygens_on_Hf": 0.31}, "W": {"effective_coordination_number": 4.15, "oxygen_bond_angstrom": 1.797, "share_of_its_oxygens_on_Si": 0.24, "share_of_its_oxygens_on_Hf": 0.35}}, "Si_O_Si_bridges": 43, "oxygens_on_one_Si": 10, "O_O_bonds": 0}, "structure_from_the_learned_potentials": {"cell_angstrom": [10.5, 10.5, 30.0], "elements": "O O Si Si Si Si O Si O O O Si O O O O O O O O Si Si Si Si O O O O O O O Si O O O O O O Si O Si O O O Si Si Si Si O O Si Si Si O O O Si O O O O O O Si Si Si O O O O O O Hf O O O Hf O Hf O O Hf Hf O Hf O O O O Hf O Hf Hf O O O O O O O O O O O O O O O O Hf O O Hf Hf O Hf O O O O Hf Hf Hf O Hf Hf Hf Hf O O O O O O Hf O O O O Hf Hf O O Hf W Nd O Nd O O O O Nd O O O O W O O W O O O O O W Nd O O", "tags": "01000011111001110101001001000010001001101101101111101111101100010011000011211122222122212221112211222121211111121222211212121221121122211211212111111111111111111111111111", "positions_angstrom": [[1.488, 1.186, 6.852], [3.974, 1.495, 9.982], [5.208, 3.607, 6.196], [2.001, 6.512, 8.417], [0.108, 1.765, 7.547], [2.524, 10.424, 6.626], [9.178, 2.994, 11.058], [0.548, 9.714, 14.495], [4.276, 3.112, 12.286], [2.845, 8.439, 12.302], [2.081, 9.195, 14.785], [10.142, 4.735, 7.846], [2.964, 9.984, 8.145], [9.203, 8.95, 10.743], [4.271, 9.485, 10.164], [7.894, 10.16, 12.773], [0.076, 7.246, 5.053], [10.31, 1.845, 17.065], [6.92, 10.474, 6.065], [5.352, 9.127, 12.623], [5.449, 0.636, 6.399], [6.545, 5.991, 6.338], [4.948, 3.838, 13.572], [3.738, 6.014, 6.061], [5.057, 3.62, 7.813], [4.668, 8.481, 15.726], [7.717, 6.801, 5.582], [5.443, 2.107, 5.719], [2.614, 6.814, 5.228], [1.752, 9.341, 5.694], [2.454, 6.916, 9.882], [5.653, 4.68, 8.876], [9.348, 0.839, 7.037], [1.266, 7.563, 7.421], [6.739, 9.673, 10.525], [9.539, 5.99, 7.026], [3.376, 6.123, 7.646], [4.743, 7.084, 11.246], [8.296, 4.23, 10.406], [9.103, 8.836, 6.168], [4.2, 8.616, 11.53], [0.306, 1.883, 9.137], [10.342, 3.314, 7.066], [10.189, 9.514, 15.836], [1.362, 1.343, 12.574], [9.23, 7.217, 5.982], [4.178, 1.646, 11.606], [6.428, 10.173, 12.038], [4.406, 5.024, 9.852], [6.779, 4.011, 9.886], [9.87, 1.65, 10.437], [4.172, 0.146, 9.024], [3.557, 6.056, 10.774], [5.668, 1.086, 12.012], [9.148, 4.605, 9.1], [8.148, 7.608, 12.696], [8.971, 8.97, 12.365], [7.96, 9.428, 8.262], [2.917, 0.87, 12.309], [8.601, 0.838, 9.888], [6.523, 4.466, 5.77], [3.907, 4.44, 5.633], [3.986, 0.092, 5.879], [8.159, 9.799, 9.804], [1.427, 7.761, 5.804], [8.323, 10.082, 6.835], [5.683, 2.712, 14.61], [2.705, 5.529, 12.019], [5.176, 6.732, 5.871], [1.083, 5.178, 8.457], [6.45, 5.825, 7.988], [5.37, 0.556, 8.018], [7.426, 1.59, 20.784], [5.678, 5.622, 21.237], [7.496, 4.268, 23.125], [1.33, 2.918, 12.456], [5.656, 9.651, 19.544], [9.264, 5.522, 21.26], [7.497, 8.049, 24.504], [0.501, 6.802, 22.923], [3.996, 4.273, 23.135], [5.747, 5.384, 23.408], [3.994, 8.051, 24.51], [1.969, 8.128, 20.727], [5.747, 0.14, 23.417], [0.496, 4.272, 23.134], [9.246, 1.503, 24.897], [2.302, 0.372, 21.277], [2.245, 1.507, 24.904], [3.996, 2.803, 24.528], [5.746, 1.505, 24.894], [0.361, 6.935, 20.799], [7.581, 6.873, 20.813], [5.764, 2.919, 20.9], [2.246, 9.2, 24.941], [2.246, 3.952, 24.947], [3.908, 3.168, 19.254], [0.653, 3.618, 14.992], [9.243, 3.948, 24.946], [0.499, 9.526, 23.124], [3.989, 1.554, 22.941], [6.027, 8.142, 20.802], [2.245, 6.757, 24.888], [6.366, 8.823, 17.782], [7.495, 1.55, 22.939], [0.264, 3.241, 19.727], [1.847, 3.864, 17.54], [9.203, 7.962, 20.286], [7.667, 1.326, 16.316], [5.647, 4.357, 19.46], [8.782, 5.417, 14.338], [3.984, 6.802, 22.924], [3.285, 9.989, 16.152], [0.498, 8.05, 24.509], [5.748, 9.196, 24.936], [2.246, 0.146, 23.422], [7.496, 9.522, 23.118], [4.026, 8.393, 19.359], [9.361, 4.709, 17.27], [3.994, 9.527, 23.124], [2.376, 9.672, 19.514], [0.496, 2.803, 24.529], [4.005, 1.824, 20.802], [9.247, 6.753, 24.876], [0.592, 1.576, 20.811], [9.246, 5.383, 23.408], [2.246, 5.39, 23.413], [3.982, 6.949, 20.759], [5.697, 0.377, 21.284], [5.749, 3.949, 24.947], [2.466, 1.425, 16.035], [0.6, 0.23, 19.287], [5.744, 6.756, 24.875], [0.498, 1.555, 22.942], [7.496, 2.801, 24.525], [2.243, 5.628, 21.257], [9.253, 0.818, 21.299], [9.245, 9.193, 24.934], [0.568, 5.84, 19.147], [9.242, 4.512, 19.173], [9.248, 0.14, 23.417], [7.406, 5.626, 19.272], [7.494, 6.796, 22.92], [2.204, 4.294, 19.617], [1.192, 2.681, 16.368], [0.564, 4.889, 12.82], [4.985, 0.719, 16.589], [9.219, 10.391, 17.745], [6.286, 4.615, 12.978], [0.258, 0.804, 11.475], [7.975, 3.038, 19.582], [4.021, 0.425, 19.29], [10.234, 6.442, 16.314], [1.135, 6.328, 14.547], [7.333, 0.309, 19.229], [2.221, 9.305, 17.55], [3.956, 5.596, 19.311], [6.265, 7.602, 16.421], [6.009, 3.303, 17.55], [2.27, 2.875, 21.092], [6.093, 2.07, 16.282], [4.036, 4.789, 14.415], [8.07, 7.557, 16.268], [5.73, 6.158, 17.163], [8.394, 5.315, 11.617], [10.305, 8.944, 13.244], [7.505, 5.982, 13.3], [3.279, 6.986, 14.035], [6.352, 6.787, 14.455], [0.772, 0.752, 13.98]]}, "structure_after_r2SCAN": {"cell_angstrom": [10.5, 10.5, 30.0], "elements": "O O Si Si Si Si O Si O O O Si O O O O O O O O Si Si Si Si O O O O O O O Si O O O O O O Si O Si O O O Si Si Si Si O O Si Si Si O O O Si O O O O O O Si Si Si O O O O O O Hf O O O Hf O Hf O O Hf Hf O Hf O O O O Hf O Hf Hf O O O O O O O O O O O O O O O O Hf O O Hf Hf O Hf O O O O Hf Hf Hf O Hf Hf Hf Hf O O O O O O Hf O O O O Hf Hf O O Hf W Nd O Nd O O O O Nd O O O O W O O W O O O O O W Nd O O", "tags": "01000011111001110101001001000010001001101101101111101111101100010011000011211122222122212221112211222121211111121222211212121221121122211211212111111111111111111111111111", "positions_angstrom": [[1.488, 1.186, 6.852], [3.93, 1.49, 9.967], [5.208, 3.607, 6.196], [2.001, 6.512, 8.417], [0.108, 1.765, 7.547], [2.524, 10.424, 6.626], [9.148, 2.976, 11.05], [0.501, 9.762, 14.518], [4.199, 3.144, 12.237], [2.785, 8.476, 12.258], [2.029, 9.21, 14.728], [10.142, 4.735, 7.846], [2.964, 9.984, 8.145], [9.164, 8.973, 10.759], [4.274, 9.471, 10.147], [7.826, 10.204, 12.77], [0.076, 7.246, 5.053], [10.655, 2.037, 16.846], [6.92, 10.474, 6.065], [5.301, 9.171, 12.609], [5.449, 0.636, 6.399], [6.545, 5.991, 6.338], [4.936, 3.902, 13.463], [3.738, 6.014, 6.061], [5.057, 3.62, 7.813], [4.594, 8.381, 15.552], [7.717, 6.801, 5.582], [5.443, 2.107, 5.719], [2.614, 6.814, 5.228], [1.752, 9.341, 5.694], [2.468, 6.947, 9.864], [5.653, 4.68, 8.876], [9.348, 0.839, 7.037], [1.266, 7.563, 7.421], [6.71, 9.714, 10.509], [9.539, 5.99, 7.026], [3.376, 6.123, 7.646], [4.696, 7.079, 11.311], [8.297, 4.22, 10.386], [9.103, 8.836, 6.168], [4.162, 8.63, 11.525], [0.306, 1.876, 9.14], [10.342, 3.314, 7.066], [10.197, 9.536, 15.901], [1.302, 1.345, 12.531], [9.23, 7.217, 5.982], [4.114, 1.667, 11.589], [6.374, 10.213, 12.014], [4.41, 5.048, 9.855], [6.775, 4.005, 9.879], [9.858, 1.638, 10.432], [4.172, 0.146, 9.024], [3.529, 6.06, 10.772], [5.608, 1.121, 11.998], [9.138, 4.58, 9.076], [8.053, 7.642, 12.653], [8.895, 9.01, 12.375], [7.96, 9.428, 8.262], [2.87, 0.882, 12.31], [8.581, 0.853, 9.859], [6.523, 4.466, 5.77], [3.907, 4.44, 5.633], [3.986, 0.092, 5.879], [8.137, 9.816, 9.801], [1.427, 7.761, 5.804], [8.323, 10.082, 6.835], [5.716, 2.797, 14.49], [2.607, 5.541, 11.977], [5.176, 6.732, 5.871], [1.083, 5.178, 8.457], [6.45, 5.825, 7.988], [5.37, 0.556, 8.018], [7.625, 1.604, 20.589], [5.735, 5.671, 21.069], [7.627, 4.347, 22.994], [1.231, 2.898, 12.278], [5.765, 9.71, 19.44], [9.387, 5.537, 21.145], [7.628, 8.128, 24.373], [0.633, 6.881, 22.792], [4.128, 4.352, 23.004], [5.878, 5.463, 23.277], [4.126, 8.131, 24.379], [1.998, 8.227, 20.535], [5.878, 0.219, 23.286], [0.628, 4.352, 23.003], [9.378, 1.582, 24.766], [2.43, 0.463, 21.146], [2.377, 1.587, 24.773], [4.128, 2.883, 24.397], [5.878, 1.584, 24.764], [0.452, 6.988, 20.666], [7.685, 6.833, 20.68], [6.042, 2.987, 20.516], [2.378, 9.279, 24.81], [2.378, 4.031, 24.816], [4.008, 3.283, 19.125], [0.912, 3.764, 14.768], [9.374, 4.027, 24.815], [0.631, 9.606, 22.994], [4.12, 1.634, 22.81], [6.176, 8.164, 20.633], [2.376, 6.836, 24.757], [6.25, 8.781, 17.647], [7.626, 1.629, 22.808], [0.516, 3.313, 19.549], [2.13, 4.009, 17.344], [9.264, 7.943, 20.135], [7.847, 1.49, 16.101], [5.652, 4.533, 19.18], [8.73, 5.425, 14.245], [4.116, 6.882, 22.793], [3.4, 10.079, 15.895], [0.63, 8.129, 24.378], [5.88, 9.275, 24.805], [2.378, 0.225, 23.291], [7.628, 9.602, 22.987], [4.102, 8.513, 19.315], [9.505, 4.857, 17.11], [4.126, 9.606, 22.994], [2.493, 9.806, 19.389], [0.628, 2.882, 24.398], [4.202, 1.945, 20.666], [9.379, 6.832, 24.745], [0.741, 1.678, 20.697], [9.378, 5.463, 23.277], [2.377, 5.469, 23.282], [4.062, 7.031, 20.646], [5.851, 0.455, 21.158], [5.881, 4.029, 24.816], [2.784, 1.588, 15.724], [0.722, 0.376, 19.149], [5.876, 6.835, 24.744], [0.63, 1.634, 22.811], [7.628, 2.88, 24.394], [2.37, 5.721, 21.146], [9.418, 0.83, 21.201], [9.376, 9.272, 24.803], [0.685, 5.861, 19.057], [9.424, 4.511, 18.975], [9.379, 0.219, 23.286], [7.557, 5.471, 19.192], [7.626, 6.875, 22.79], [2.308, 4.387, 19.497], [1.527, 2.855, 16.128], [0.481, 4.882, 12.717], [5.205, 0.66, 16.374], [9.38, 10.851, 17.665], [6.266, 4.612, 12.768], [0.199, 0.736, 11.468], [8.544, 2.718, 19.253], [4.172, 0.544, 19.188], [10.026, 6.669, 16.014], [0.99, 6.421, 14.354], [7.484, 0.252, 19.08], [2.438, 9.588, 17.403], [3.998, 5.758, 19.137], [6.165, 7.57, 16.32], [6.092, 3.265, 17.427], [2.444, 2.963, 20.996], [6.213, 2.1, 16.106], [4.053, 4.866, 14.323], [7.927, 7.648, 15.986], [5.796, 6.088, 17.138], [8.463, 5.343, 11.551], [10.187, 8.985, 13.316], [7.44, 5.99, 13.203], [3.119, 6.995, 13.952], [6.245, 6.675, 14.353], [0.73, 0.795, 13.975]]}, "notes_on_the_results": {"known_limit": "Where our DFT code holds a lanthanide's 4f shell in the core, it uses pslibrary's PAW files with an added f projector. That projector was set by agreement with VASP, so a repeat in VASP isn't wholly independent. "}, "run_times": ["melt and quench of 2 cells with the learned potential PET-MAD, 64 runs (170 atoms): 2,180 to 5,684 s each on 4 vCPUs (AMD EPYC, Intel Xeon).", "r²SCAN relaxation in our DFT code, 128 runs (170 atoms): 143 to 1,262 s each on 16 vCPUs (AMD EPYC, Intel Xeon).", "HSE06 single point in our DFT code, 4 runs (170 atoms): 430 to 771 s each on 16 vCPUs (AMD EPYC, Intel Xeon)."]}